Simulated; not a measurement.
{"formula": "AgCuHgGeS4", "space_group": "I-4", "property": "point defect", "of": {"defect": "Tm on Hg's site"}, "method": {"name": "r²SCAN supercell at one k-point, searched from several starting structures in PBEsol, corrected for its size, and set against HSE06's band edges, with the 4f electrons of Tm held in the core, as many as Tm³⁺ has", "program": "VASP 6.6.1, with our DFT code for the band edges and the permittivity, and pydefect 0.10.1 for the correction", "known_error": "This sort of defect wasn't checked systematically, but donors' levels deeper than 0.1 eV were 0.4 eV from measured ones on average, and anion vacancies' 0.6 eV; any level at which the 4f shell of Tm gains or loses an electron is missing, and so is any charge that needs one; formation energies were 0.5 eV off for Schottky and Frenkel pairs, nearly all in halides, and a like calculation of neutral oxygen vacancies was 0.8 eV off."}, "notes": ["Charges from +1 to −1 were calculated, in a supercell of 48 atoms whose images lie 10.4 Å apart. There, at one mean-value k-point, away from Γ, VASP relaxed nine defect structures with PBEsol, and then, with r²SCAN, the best at each charge that the defect held. A relaxation stops, often at its first step in the second functional, once it is predicted to gain under 4 meV more in the first or 8 meV in the second, and that gain is counted. One that runs out of steps may have up to 50 meV left. The size correction (after Kumagai and Oba) uses a static permittivity of 11.8 to 16.1 by axis, from our DFT code's perturbation theory with r²SCAN. That functional gives this crystal a direct gap of only 0.28 eV, so the permittivity is a rough one, from a coarse k-mesh that avoids the points of high symmetry.", "The 4f electrons of Tm are held in the core, so any band edge, level or trapping that they would bring is left out.", "Only the nearest neighbours are listed, so longer bonds may be left out.", "The remaining notes are on the crystal's structure and ground state.", "r²SCAN puts Cu's and Ag's filled d levels too high, so such a compound's gap is typically 0.6 to 1.1 eV too narrow, and can close."], "caution": "Some of these results are doubtful; see the notes after them.", "structure": {"cell": {"a": 5.632, "c": 10.804}, "sites": [["Ag", "2a", 0, 0, 0], ["Cu", "2b", 0, 0, 0.5], ["Hg", "2c", 0, 0.5, 0.25], ["Ge", "2d", 0, 0.5, 0.75], ["S", "8g", 0.2051, 0.2579, 0.6237]], "relaxed_in": "r²SCAN", "starting_structure": "a calculated one from the Open Quantum Materials Database"}, "values": {"host_band_gap_eV": 1.04, "stable_charges": [1, 0], "transition_levels": [{"charges": "+1/0", "above_valence_band_eV": 1.03, "below_conduction_band_eV": 0.01, "kind": "shallow donor"}], "formation_energy_with_fermi_level_at_valence_band_top_eV": {"+1": 0.28, "0": 1.31}, "formation_energy_with_fermi_level_in_mid_gap_eV": 0.8, "growth_for_these_energies": {"favours_the_defect": "most", "chemical_potentials_from_elements_at_0_K_eV": {"Tm": -5.29, "Hg": 0.0}, "in_equilibrium_with": ["the phases into which the crystal would decompose, in its place", "elemental Hg", "solid Ag₂HgGeS₄ from the Materials Project", "solid GeS₂ from the Materials Project", "solid Tm₂S₃ from the Materials Project", "solid Cu₅Ge₂S₇ (structure by analogy)"]}}, "ground_state": {"method": "r²SCAN", "program": "our DFT code", "energy_above_hull_meV_per_atom": 6, "magnetic_order": "none"}, "notes_on_the_results": {"notes": ["Aligned by the mean electrostatic potential, HSE06's valence-band top lies 0.58 eV below r²SCAN's, and its conduction-band bottom 0.17 eV above r²SCAN's, whose gap is 0.28 eV with the supercell's settings. These values leave out spin–orbit coupling, which narrows the ground state's gap by 0.03 eV. Unless it is said below, a deep level stays put while those edges move, so its depth changes by that edge's shift.", "The level (+1/0) is shallow: no deeper state of its electron was found by a search that began in PBEsol, and a hydrogen-like model with a calculated band mass of 0.12 free-electron masses binds it by under 0.01 eV.", "At a charge of +1, it has 4 S at 2.59 Å, where Hg had 4 S at 2.59 Å.", "These energies put the crystal 6 meV per atom above its competing phases of other formulas, which is within the functional's error, so it is taken as level with them, which narrows the chemical potentials' range or fixes them.", "With the Fermi level at the valence-band top, the formation energy is 3.41 eV at a charge of −1. By these runs that charge is never stable, and in a larger cell the defect may not keep it."]}, "run_times": {"this_property": ["Our DFT code, r²SCAN single point (8 atoms, 4×4×4 k-mesh): 8 s on 4 vCPUs (Intel Xeon Platinum 8488C).", "Our DFT code, HSE06 single point with band energies (8 atoms, 5×5×5 k-mesh, bands at 1 k-point): 70 s on 16 vCPUs (AMD EPYC).", "Our DFT code, r²SCAN single point with band energies (8 atoms, 5×5×5 k-mesh, bands at 4 k-points): 10 s on 4 vCPUs (AMD EPYC).", "Our DFT code, r²SCAN DFPT permittivity and Born charges with their ground state (8 atoms, 4×4×4 k-mesh): 6.6 min on 4 vCPUs (AMD EPYC).", "Our DFT code, r²SCAN DFPT Γ-point phonons with their ground state (8 atoms, 4×4×4 k-mesh): 6.0 min on 16 vCPUs (AMD EPYC).", "pydefect, finite-size charge corrections, 8 runs: 2 to 3 s each on 4 vCPUs (AMD EPYC), summing to 18 s.", "Its runs, timed or not, include those on the perfect crystal, and any on an element, but not those behind its hull of competing phases."]}}